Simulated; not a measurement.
{"formula": "C4H8BNaO4", "space_group": "C2/c", "property": "electric field gradients and quadrupole couplings", "method": {"name": "r²SCAN+rVV10", "program": "dft", "known_error": "In our tests on 74 crystals, 83 quadrupole couplings of various elements lay typically 10% from the measured ones, and within 25% four times in five, though small ones can be far off."}, "notes": ["The gradients are for atoms at rest. Vzz is the tensor's principal value of largest size. A coupling is the size of eQVzz/h, for the isotope's tabulated quadrupole moment Q (Stone, IAEA, INDC(NDS)-0833, 2021). A site's number counts its element's sites in the structure's order.", "Our tests had no ²H. Where water or a CH₃, NH₃ or NH₄ group turns, a measured coupling is an average, and can be far smaller.", "The remaining notes are on the crystal's structure and ground state.", "The gap in r²SCAN+rVV10 is typically 20 to 30% too narrow, by our tests."], "caution": "Some of these results are doubtful; see the notes after them.", "values": {"sites": {"Na": {"Vzz_1e21_V_per_m2": 1.29, "asymmetry": 0.8, "isotope": "23Na", "quadrupole_coupling_size_MHz": 3.25, "highest_NQR_line_MHz": 1.79}, "H1": {"Vzz_1e21_V_per_m2": 2.71, "asymmetry": 0.06, "isotope": "2H", "quadrupole_coupling_size_MHz": 0.187, "highest_NQR_line_MHz": 0.143}, "H2": {"Vzz_1e21_V_per_m2": 2.7, "asymmetry": 0.08, "isotope": "2H", "quadrupole_coupling_size_MHz": 0.187, "highest_NQR_line_MHz": 0.144}, "H3": {"Vzz_1e21_V_per_m2": 2.67, "asymmetry": 0.06, "isotope": "2H", "quadrupole_coupling_size_MHz": 0.185, "highest_NQR_line_MHz": 0.142}, "H4": {"Vzz_1e21_V_per_m2": 2.64, "asymmetry": 0.05, "isotope": "2H", "quadrupole_coupling_size_MHz": 0.182, "highest_NQR_line_MHz": 0.139}, "B": {"Vzz_1e21_V_per_m2": -0.64, "asymmetry": 0.07, "Vzz_axis": "at 41° to its shortest bond (to O)", "isotope": "11B", "quadrupole_coupling_size_MHz": 0.628, "highest_NQR_line_MHz": 0.314}, "C1": {"Vzz_1e21_V_per_m2": 3.61, "asymmetry": 0.07}, "C2": {"Vzz_1e21_V_per_m2": 3.52, "asymmetry": 0.2}, "O1": {"Vzz_1e21_V_per_m2": 15.8, "asymmetry": 0.64, "isotope": "17O", "quadrupole_coupling_size_MHz": 9.76, "highest_NQR_line_MHz": 2.74}, "O2": {"Vzz_1e21_V_per_m2": 15.9, "asymmetry": 0.61, "isotope": "17O", "quadrupole_coupling_size_MHz": 9.86, "highest_NQR_line_MHz": 2.78}}}, "structure": {"cell": {"a": 7.892, "b": 14.244, "c": 5.694, "beta": 104.48}, "sites": [["Na", "4e", 0, 0.0821, 0.25], ["H", "8f", 0.1009, 0.4041, 0.9444], ["H", "8f", 0.1439, 0.3209, 0.4002], ["H", "8f", 0.1512, 0.4722, 0.215], ["H", "8f", 0.1975, 0.2621, 0.1554], ["B", "4e", 0, 0.8806, 0.25], ["C", "8f", 0.1964, 0.4145, 0.1186], ["C", "8f", 0.2254, 0.3247, 0.2712], ["O", "8f", 0.0954, 0.1719, 0.603], ["O", "8f", 0.1366, 0.0633, 0.9192]], "relaxed_in": "r²SCAN+rVV10", "starting_structure": "a measured one from the Crystallography Open Database"}, "ground_state": {"method": "r²SCAN+rVV10", "program": "dft", "energy_above_hull_meV_per_atom": 188, "magnetic_order": "none"}, "notes_on_the_results": {"notes": ["By Löwdin's projections, B's p orbital along the axis of Vzz holds 0.59 electrons, and the two across it 0.59 each on average. These counts move charge from anions to cations, so they compare only between sites with like neighbours, and to about 0.03 electron. In our tests an imbalance of under 0.2 electron followed the gradient poorly.", "Where the asymmetry is near 1, Vzz's sign and axis say little."]}, "run_times": {"this_property": ["r²SCAN+rVV10 single point with electric field gradients (36 atoms, 135 k-points): 12 s on 16 vCPUs (AMD EPYC).", "r²SCAN+rVV10 single point (36 atoms, 135 k-points): 17 s on 16 vCPUs (AMD EPYC).", "Together these used 7.7 vCPU-minutes."]}}